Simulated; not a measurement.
{"formula": "K2LaAcTe4", "space_group": "P2/m", "property": "Bader charges", "method": {"name": "r²SCAN+rVV10, with Bader's analysis of the density", "program": "our DFT code", "known_error": "In our tests on over 100 crystals, our DFT code's and VASP's mean charges of an element differed by 0.01 e in the median, and by about 0.3 e at most, in perchlorates, where our DFT code's match a calculation with all the electrons."}, "notes": ["A Bader charge is not an oxidation state: in a salt it's usually smaller, and in an alloy it also counts how the atoms share the space.", "Our own script averages the atoms' charges, and gives any maximum of the density on a bond between two like atoms of a non-metal or metalloid to those atoms.", "The values leave out spin–orbit coupling.", "The remaining notes are on the crystal's structure and ground state.", "The gap in r²SCAN+rVV10 is typically 20 to 30% too narrow, by our tests.", "With spin–orbit coupling a gap in r²SCAN+rVV10 is usually too narrow, so it needn't be nearer the real one than the gap without."], "structure": {"cell": {"a": 8.235, "b": 4.753, "c": 8.541, "beta": 108.74}, "sites": [["K", "1a", 0, 0, 0], ["K", "1e", 0.5, 0.5, 0], ["La", "1f", 0, 0.5, 0.5], ["Ac", "1g", 0.5, 0, 0.5], ["Te", "2m", 0.2343, 0, 0.7221], ["Te", "2n", 0.2513, 0.5, 0.2738]], "relaxed_in": "r²SCAN+rVV10", "starting_structure": "a calculated one from the Alexandria database"}, "values": {"mean_charges_e": {"K": 0.8, "La": 1.77, "Ac": 1.91, "Te": -1.32}, "mean_basin_volumes_Å3": {"K": 22.8, "La": 24.1, "Ac": 27.5, "Te": 54.9}}, "ground_state": {"method": "r²SCAN+rVV10", "program": "our DFT code", "energy_above_hull_meV_per_atom": 3, "magnetic_order": "none"}, "run_times": {"this_property": ["Our DFT code, r²SCAN+rVV10 single point with Bader charges (8 atoms, 120 k-points): 49 s on 4 vCPUs (Intel Xeon)."]}}